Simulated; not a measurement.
{"formula": "Ba2BiFeSe5", "space_group": "Pnma", "property": "magnetic ground state among collinear orders", "method": {"name": "r²SCAN+rVV10", "program": "dft", "known_error": "On insulators without a U in our tests, it told rightly whether a magnet has a net moment or is an antiferromagnet in 124 of 135, missed measured ordered moments by 0.4 μB on average, and gave an order to 9 of 22 that really have none. Its competing phases and elements may have used one too. Put on one zero, their energies agreed within 0.13 meV per atom in nine of ten, but about one magnetic run in fifty ended in another state."}, "notes": ["The moments are spins alone, and a site's is that within a sphere whose radius is about 0.4 of its atom's shortest bond.", "A label such as Se1 counts that element's sites, in the structure's order.", "The values with spin–orbit coupling rest on a further run, with no atom moved and the spins started along c. All the others leave it out.", "Without a U, the gap in r²SCAN+rVV10 of a compound with moments on an open d shell can be several times too narrow."], "caution": "Some of these results are doubtful; see the notes after them.", "structure": {"cell": {"a": 12.631, "b": 9.175, "c": 9.185}, "sites": [["Ba", "8d", 0.1761, 0.0089, 0.1157], ["Bi", "4c", 0.4793, 0.25, 0.9724], ["Fe", "4c", 0.4022, 0.25, 0.3293], ["Se", "4c", 0.0052, 0.25, 0.961], ["Se", "4c", 0.2199, 0.25, 0.3857], ["Se", "4c", 0.2802, 0.25, 0.8709], ["Se", "8d", 0.0585, 0.5386, 0.6851]], "relaxed_in": "r²SCAN+rVV10", "starting_structure": "a calculated one from the Materials Cloud three-dimensional crystals database, as copied in the data set Massive Atomic Diversity"}, "values": {"magnetic_order": "antiferromagnetic", "kind_of_order_is_decided_in_this_method": true, "net_moment_μB_per_formula_unit": 0.0, "site_moments_μB": {"Fe": [3.5, -3.5], "Se1": [0.15, -0.15], "Se2": [0.13, -0.13], "Se4": [0.12, -0.12]}, "with_spin_orbit": {"sizes_of_spin_moments_μB": {"Fe": 3.49}}, "without_it_on_the_same_k_points": {"sizes_of_spin_moments_μB": {"Fe": 3.5}}, "list_of_orders": [{"order": "the ground state's order (spins opposed in all of the Fe–Fe pairs at 6.08 Å and half at 6.48 Å)", "energy_meV_per_magnetic_atom": -26}, {"order": "spins opposed in half of the Fe–Fe pairs at 6.08 Å and half at 6.48 Å", "energy_meV_per_magnetic_atom": -21}, {"order": "spins opposed in all of the Fe–Fe pairs at 6.08 Å and none at 6.48 Å", "energy_meV_per_magnetic_atom": -16.3}, {"order": "spins opposed in all of the Fe–Fe pairs at 6.08 Å and all at 6.48 Å", "energy_meV_per_magnetic_atom": -13.3}, {"order": "parallel spins", "energy_meV_per_magnetic_atom": 0}]}, "ground_state": {"method": "r²SCAN+rVV10", "program": "dft", "energy_above_hull_meV_per_atom": 0}, "notes_on_the_results": {"notes": ["By their coarse meshes of k-points, the list's energies can be several meV off.", "Spins are opposed in all of the Fe–Fe pairs at 6.08 Å and in half at 6.48 Å. With its spins parallel, the net moment is 5.00 μB per formula unit, which counts the spin outside the spheres too.", "This is the lowest state found from ten collinear starts. The list's distances and energies, per Fe, are from rougher runs with fewer k-points, on the structure relaxed from parallel spins. With the full k-points, and relaxed only where that promised a gain, this state lies 27 meV per Fe below parallel spins. Relaxing this order promised next to no gain, so its structure is the one to which the parallel start relaxed. The list leaves out further states, from −11.5 up."]}}